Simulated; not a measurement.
{"formula": "Tl2ReI4Cl2", "space_group": "C2/m", "property": "magnetic ground state among collinear orders", "method": {"name": "r²SCAN+rVV10", "program": "dft", "known_error": "On insulators without a U in our tests, it told rightly whether a magnet has a net moment or is an antiferromagnet in 124 of 135, missed measured ordered moments by 0.4 μB on average, and gave an order to 9 of 22 that really have none. Its competing phases and elements may have used any of our builds. Put on one zero, their energies agreed within 0.13 meV per atom in nine of ten, but about one magnetic run in fifty ended in another state."}, "notes": ["The moments are spins alone, and a site's is that within a sphere whose radius is about 0.4 of its atom's shortest bond. That holds only a third to three quarters of a 4d or 5d ion's spin.", "The values with spin–orbit coupling rest on a further run, with no atom moved and the spins started along c. All the others leave it out.", "Without a U, the gap in r²SCAN+rVV10 of a compound with moments on an open d shell can be several times too narrow.", "With spin–orbit coupling a gap in r²SCAN+rVV10 is usually too narrow, so it needn't be nearer the real one than the gap without.", "The magnetic orders were compared without spin–orbit coupling, which is strong on Re, and can change which is lowest."], "caution": "Some of these results are doubtful; see the notes after them.", "values": {"magnetic_order": "antiferromagnetic", "kind_of_order_is_decided_in_this_method": true, "net_moment_μB_per_formula_unit": 0.0, "site_moments_μB": {"Re": [1.74, -1.74], "Cl": [0.07, -0.07]}, "with_spin_orbit": {"sizes_of_spin_moments_μB": {"Re": 1.69}}, "without_it_on_the_same_k_points": {"sizes_of_spin_moments_μB": {"Re": 1.74}}, "list_of_orders": [{"order": "the ground state's order (spins opposed in all of the Re–Re pairs at 6.31 Å and all at 7.37 Å)", "energy_meV_per_magnetic_atom": -21}, {"order": "spins opposed in all of the Re–Re pairs at 6.31 Å and half at 7.37 Å", "energy_meV_per_magnetic_atom": -20}, {"order": "spins opposed in none of the Re–Re pairs at 6.31 Å and all at 7.37 Å", "energy_meV_per_magnetic_atom": -13.5}, {"order": "spins opposed in none of the Re–Re pairs at 6.31 Å and half at 7.37 Å", "energy_meV_per_magnetic_atom": -11.9}, {"order": "parallel spins", "energy_meV_per_magnetic_atom": 0}]}, "structure": {"cell": {"a": 12.47, "b": 7.812, "c": 6.295, "beta": 101.03}, "sites": [["Tl", "4i", 0.3497, 0, 0.1736], ["Re", "2a", 0, 0, 0], ["I", "8j", 0.1102, 0.2464, 0.2623], ["Cl", "4i", 0.1394, 0, 0.7977]], "relaxed_in": "r²SCAN+rVV10", "starting_structure": "a calculated one from the Alexandria database"}, "ground_state": {"method": "r²SCAN+rVV10", "program": "dft", "energy_above_hull_meV_per_atom": 28}, "notes_on_the_results": {"notes": ["By their coarse meshes of k-points, the list's energies can be several meV off.", "Spins are opposed in all of the Re–Re pairs at 6.30 Å and in all at 7.36 Å. With its spins parallel, the net moment is 3.00 μB per formula unit, which counts the spin outside the spheres too.", "This is the lowest state found from 11 collinear starts. The list's distances and energies, per Re, are from rougher runs with fewer k-points, on the structure relaxed from parallel spins. With the two compared states relaxed and with the full k-points, this state lies 21 meV per Re below parallel spins. The list leaves out further states, from −8.5 up."]}}